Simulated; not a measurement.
{"formula": "Nb4AlB", "space_group": "P4/mcc", "property": "Bader charges", "method": {"name": "r²SCAN, with Bader's analysis of the density", "program": "our DFT code", "known_error": "In our tests on over 100 crystals, our DFT code's and VASP's mean charges of an element differed by 0.01 e in the median, and by about 0.3 e at most, in perchlorates, where our DFT code's match a calculation with all the electrons."}, "notes": ["A Bader charge is not an oxidation state: in a salt it's usually smaller, and in an alloy it also counts how the atoms share the space.", "Our own script averages the atoms' charges, and gives any maximum of the density on a bond between two like atoms of a non-metal or metalloid to those atoms.", "Electrons between the atoms, as in an electride, count as an atom's unless the density has a maximum there."], "values": {"mean_charges_e": {"Nb": 0.48, "Al": -0.46, "B": -1.48}, "mean_basin_volumes_Å3": {"Nb": 16.6, "Al": 15.4, "B": 11.5}}, "structure": {"cell": {"a": 6.06, "c": 5.081}, "sites": [["Nb", "8m", 0.1843, 0.3642, 0], ["Al", "2a", 0, 0, 0.25], ["B", "2c", 0.5, 0.5, 0.25]], "relaxed_in": "r²SCAN", "starting_structure": "a calculated one from the Alexandria database"}, "ground_state": {"method": "r²SCAN", "program": "our DFT code", "energy_above_hull_meV_per_atom": 57, "magnetic_order": "none"}, "run_times": {"this_property": ["Our DFT code, r²SCAN single point with Bader charges (12 atoms, 448 k-points): 31 s on 4 vCPUs (AMD EPYC)."]}}